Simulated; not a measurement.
{"formula": "Ag2BiZnF8", "space_group": "P2/m", "property": "relaxed structure and formation energy", "method": {"name": "r²SCAN", "program": "dft", "known_error": "On oxides and halides in our tests, it missed measured formation enthalpies by 0.07 eV per atom and volumes by 1% on average. Its competing phases and elements may have used any of our builds. Put on one zero, their energies agreed within 0.13 meV per atom in nine of ten, but about one magnetic run in fifty ended in another state."}, "notes": ["The values with spin–orbit coupling rest on a further run, with no atom moved and the spins started along c. All the others leave it out. In our tests on four compounds of Pb, formation energies lay 0.12 eV per atom below measured enthalpies on average without the coupling, and 0.03 below with it.", "The hull is built from a list of measured and predicted phases of these elements, in the same method. Most of those were relaxed by a learned potential and then loosely by DFT, which in a few left the potential's cell as it was.", "In our tests the cohesive energies of 22 transition metals missed by 0.4 eV per atom on average, and a compound carries its elements' errors in proportion.", "Without spin–orbit coupling, which lowers free atoms of Tl, Pb, Bi and Po, the cohesive energy is too high.", "A label such as F1 counts that element's sites, in the structure's order.", "The formation energy is relative to fcc Ag, rhombohedral Bi, hcp Zn and F₂ molecules.", "Our list of phases has no other structure of this formula, so none was compared.", "r²SCAN can choose the wrong magnetic order, or give one to a crystal that really has none."], "caution": "Some of these results are doubtful; see the notes after them.", "structure": {"cell": {"a": 4.47, "b": 7.002, "c": 5.442, "beta": 96.62}, "sites": [["Ag", "2i", 0, 0.2665, 0], ["Bi", "1g", 0.5, 0, 0.5], ["Zn", "1h", 0.5, 0.5, 0.5], ["F", "2m", 0.0495, 0, 0.2465], ["F", "2n", 0.1122, 0.5, 0.275], ["F", "4o", 0.4127, 0.2672, 0.7218]], "relaxed_in": "r²SCAN", "before_relaxation": {"source": "a calculated one from the Alexandria database", "space_group": "P2/m", "cell": {"a": 4.896, "b": 6.995, "c": 5.565, "beta": 95.3}, "sites": [["Ag", "2i", 0, 0.2655, 0], ["Bi", "1g", 0.5, 0, 0.5], ["Zn", "1h", 0.5, 0.5, 0.5], ["F", "2m", 0.1187, 0, 0.2273], ["F", "2n", 0.1667, 0.5, 0.2513], ["F", "4o", 0.3598, 0.2656, 0.6959]]}}, "values": {"formation_energy_eV_per_atom": -1.973, "energy_above_hull_meV_per_atom": 78, "cohesive_energy_eV_per_atom": 3.35, "band_gap_eV": 0.14, "gap_is_direct": false, "least_direct_gap_eV": 0.26, "density_g_per_cm3": 6.3, "volume_Å3_per_atom": 14.1, "magnetic_order": "ferromagnetic", "kind_of_order_is_decided_in_this_method": false, "net_moment_μB_per_formula_unit": 1.0, "formation_energy_with_spin_orbit_eV_per_atom": -1.924, "band_gap_with_spin_orbit_eV": 0.15, "dimensions_of_bonding": 3, "is_polar": false, "nearest_neighbours_Å": {"Zn–F": 2.0, "Ag–F": 2.23, "Bi–F": 2.28}, "neighbours": {"Ag": "8 F (6 at 2.23 to 2.52 and 2 at 2.88 Å) [distorted AgF₈ cube]", "Bi": "6 F (4 at 2.28 and 2 at 2.31 Å) [BiF₆ octahedron, angles 70 to 110°]", "Zn": "6 F (2 at 2.00 and 4 at 2.09 Å) [ZnF₆ octahedron, angles 78 to 102°]", "F1": "2 Ag at 2.29 Å and 1 Bi at 2.31 Å", "F2": "1 Zn at 2.00 Å and 2 Ag at 2.23 Å", "F3": "1 Zn at 2.09 Å, 1 Bi at 2.28 Å and 2 Ag at 2.52 and 2.88 Å"}, "shortest_distances_of_other_pairs_Å": {"Ag–Ag": 3.27, "Bi–Zn": 3.5, "Ag–Zn": 3.7, "Ag–Bi": 3.81}, "lowest_mixture_of_other_formulas": [{"formula": "AgBi4F13", "space_group": "I-4", "share_of_atoms": 0.375, "formation_energy_eV_per_atom": -2.462, "structure_is_by_analogy": true}, {"formula": "AgZnF3", "space_group": "R-3c", "share_of_atoms": 0.312, "formation_energy_eV_per_atom": -2.028, "structure_is_by_analogy": true}, {"formula": "AgF2", "space_group": "Pbca", "share_of_atoms": 0.25, "formation_energy_eV_per_atom": -1.328, "structure_is_from": "the Materials Project"}, {"formula": "ZnF2", "space_group": "P4_2/mnm", "share_of_atoms": 0.062, "formation_energy_eV_per_atom": -2.591, "structure_is_from": "the Materials Project"}], "energy_above_that_mixture_meV_per_atom": 78}, "notes_on_the_results": {"notes": ["DFT reaches this structure both by itself and after a learned potential has taken the relaxation's first steps. No distortion of lower symmetry was looked for, except any that an order of spins or orbitals brings, so the crystal may be unstable against one.", "Another state ties with parallel spins, which are shown by convention.", "Through its 8 F, Ag shares edges with 4 Ag, 2 Bi and 2 Zn, and corners with 2 Bi and 2 Zn. Through its 6 F, Bi shares edges with 4 Ag and 2 Zn, and corners with 4 Ag. Through its 6 F, Zn shares edges with 4 Ag and 2 Bi, and corners with 4 Ag.", "The magnetic order is undecided, since the lowest states are too close to rank with confidence.", "The gap depends on the order: in r²SCAN and on the same k-points, another state, with opposed spins and no net moment, has a gap that is 0.10 eV wider.", "The band gap is indirect, from the zone-boundary point k = (0.5, 0.5, 0) to the zone-boundary point k = (0.5, 0.5, −0.5). Both edges of the gap belong to the minority spin. The least direct gap within one spin lies at the zone-boundary point k = (0.5, 0.5, −0.5). Here k is in the reciprocal axes of the conventional cell.", "Spin–orbit coupling changes the gap by at most a third, and on average narrows the direct gaps by under a third of the least one, so the bands are taken not to be inverted by it.", "Without a U, the gap in r²SCAN of a compound with moments on an open d shell can be several times too narrow."]}, "run_times": {"relaxation_and_ground_state": ["The learned potential PET-MAD, first guess at the structure, which DFT may not use (12 atoms): 17 s on 4 vCPUs (AMD EPYC).", "r²SCAN single point, 10 runs (12 atoms): from 11 s (120 k-points, light settings) to 30 s (120 k-points, spin-polarised, light settings) on 4 vCPUs (AMD EPYC), summing to 3.0 min.", "r²SCAN single point, 24 runs (spin-polarised): from 7 s (12 atoms, 150 k-points, light settings) to 29 s (48 atoms, 28 k-points, light settings) on 16 vCPUs (AMD EPYC), summing to 4.7 min.", "r²SCAN relaxation, 9 runs (spin-polarised): from 10 s (12 atoms, 60 k-points, 2 steps) to 52 s (24 atoms, 48 k-points, 11 steps) on 16 vCPUs (AMD EPYC), summing to 3.3 min.", "r²SCAN single point with band energies, 2 runs (12 atoms, 216 k-points, spin-polarised): 18 s (bands at 33 k-points) and 29 s (bands at 224 k-points) on 16 vCPUs (AMD EPYC).", "r²SCAN single point with band energies (12 atoms, 72 k-points, bands at 19 k-points, spin-polarised): 15 s on 4 vCPUs (AMD EPYC).", "r²SCAN+SOC single point with band energies, 2 runs (12 atoms, 72 k-points): 57 s (bands at 19 k-points) and 3.0 min (with a search for the band edges over many further k-points) on 16 vCPUs (AMD EPYC).", "Together these used 3.6 vCPU-hours."]}}